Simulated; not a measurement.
{"material": "amorphous SiO₂/largely crystalline HfO₂ with an oxide layer of 75% Mg and 25% V", "family": "dipole layers between amorphous silica and largely crystalline hafnia", "design": {"dopant": "V", "codopant": "Mg", "share": 75}, "added_cations_1e14_per_cm2": {"Mg": 5.44, "V": 1.81}, "method": "Learned potentials made this structure. NEP89 quenched the two films, and PET-MAD relaxed them, and then, with every mass set to 25 u, melted the middle of the stack at 5000 K, held it at 3200 K for 4.5 ps, cooled it to 1400 K in 9 ps and then to 100 K, and relaxed it. r²SCAN at 500 eV (PAW, Γ point, dipole correction) then relaxed it for up to 12 steps, towards 0.12 eV/Å. Atoms tagged 0 stayed where the potentials put them, and those tagged 2 moved as one body. The undoped stacks' and crystalline oxides' values were calculated beforehand in the DFT code, with the same PAW files. A threshold shift is the vacuum step of a blank, which is the same stack with a layer of HfO₂, less this stack's.", "check_against_measurements": "This method missed its check: for six elements, differences between mean shifts were 0.32 V off, where 0.25 was allowed and predicting no change gives 0.44. That supports a large change's direction, and not its size. The other quantities are unchecked. No measured shift was compared for V.", "limits": "There is no silicon channel, gate metal or fixed charge, and the layer was put at the interface by hand. The potentials have no explicit long-range electrostatics. PET-MAD's energies favour large dipoles more than r²SCAN's do, so it probably exaggerates differences between layers. The slab's free faces can set its gap. The melt's height is fixed by an assumed volume for each oxide, which the added thickness mostly repeats.", "note": "This is one small glass. Its step scatters from glass to glass by 0.6 to 1.2 V, depending on the layer, so only the mean of many is a prediction. A state's shares are as the DFT code divides it among the atoms, and another division would give other shares.", "zero_of_the_shifts": "The blank only adds HfO₂ to HfO₂, which should shift nothing, yet its vacuum step lies 0.26 ± 0.05 V from that of the stack with no layer, for an unknown cause. So the zero of these shifts is unsure by about that much, and those from the blank were mostly more negative than the measured ones.", "threshold_shift_of_all_cells_V": {"mean": -0.298, "standard_error": 0.081, "cells": 127, "mean_from_the_stack_with_no_layer": -0.029}, "r2SCAN": {"vacuum_step_hafnia_less_silica_eV": -1.383, "slab_gap_eV": 1.841, "highest_filled_state_shares": {"O": 0.93, "Si": 0.0, "Hf": 0.06, "Mg": 0.01, "V": 0.0}, "lowest_empty_state_shares": {"O": 0.27, "Si": 0.01, "Hf": 0.01, "Mg": 0.01, "V": 0.71}, "threshold_shift_V": -0.62, "largest_force_left_eV_per_angstrom": 0.117, "dopants": {"Mg": {"effective_coordination_number": 4.32, "oxygen_bond_angstrom": 2.009, "share_of_its_oxygens_on_Si": 0.57, "share_of_its_oxygens_on_Hf": 0.7}, "V": {"effective_coordination_number": 3.82, "oxygen_bond_angstrom": 1.703, "share_of_its_oxygens_on_Si": 0.38, "share_of_its_oxygens_on_Hf": 0.38}}, "Si_O_Si_bridges": 38, "oxygens_on_one_Si": 20, "O_O_bonds": 0}, "structure_from_the_learned_potentials": {"cell_angstrom": [10.5, 10.5, 29.0], "elements": "O O Si O Si Si Si O O O O Si O O O O O O O Si O Si O Si O Si Si O O Si O Si O O O O O Si O O Si O Si Si O O Si O O O O Si Si O O O Si O Si O O O O O O O O Si O Si Si O Hf O O Hf O Hf O O Hf O Hf O O O O O Hf Hf O O Hf O O O O Hf O O Hf O O O O O O O Hf Hf O O O O Hf O Hf O Hf Hf O O Hf Hf Hf O O Hf O O Hf O Hf O O O O Hf O Hf O O O O Mg O Mg Mg O O O O O O O O Mg V Mg O Mg V O", "tags": "0111000110110110100101010110110110111100010001011111101100011000100111012211111112222121122112112121121111221221212222211222112122222111221121211111111111111111111", "positions_angstrom": [[1.367, 3.552, 9.176], [2.785, 6.906, 14.286], [6.956, 4.796, 9.723], [1.11, 4.736, 11.658], [2.68, 0.043, 7.381], [1.785, 3.06, 7.68], [7.221, 2.867, 6.065], [3.599, 0.228, 11.597], [10.202, 7.342, 11.181], [1.906, 1.447, 7.613], [6.155, 9.945, 11.473], [4.927, 1.931, 14.603], [5.672, 4.278, 8.768], [3.665, 1.402, 15.5], [9.385, 7.533, 14.529], [3.459, 10.0, 8.727], [1.78, 1.267, 13.275], [0.466, 3.497, 6.755], [2.461, 7.602, 8.706], [0.977, 10.366, 13.494], [6.526, 1.433, 5.664], [3.321, 8.44, 14.312], [8.234, 2.994, 7.417], [7.515, 10.262, 10.614], [9.153, 5.465, 6.687], [6.545, 5.894, 12.533], [7.814, 8.294, 18.261], [6.089, 9.77, 6.898], [7.814, 1.326, 10.389], [4.628, 9.514, 11.794], [8.081, 5.749, 9.005], [10.302, 8.898, 10.949], [9.954, 4.841, 13.664], [5.876, 3.805, 6.278], [2.038, 9.403, 14.24], [0.675, 9.712, 12.064], [6.307, 5.658, 10.953], [1.178, 3.396, 10.777], [10.291, 7.312, 8.0], [7.688, 7.738, 7.475], [4.943, 3.433, 7.588], [6.738, 7.495, 15.313], [8.811, 6.591, 7.808], [9.366, 3.856, 6.535], [3.839, 0.305, 6.233], [3.988, 8.361, 10.852], [5.399, 0.698, 6.63], [2.522, 2.579, 11.199], [10.251, 2.575, 10.928], [2.958, 4.196, 14.297], [5.422, 3.455, 15.001], [8.598, 4.486, 14.438], [8.65, 2.439, 11.184], [5.242, 8.067, 8.688], [7.965, 3.821, 10.606], [10.213, 0.126, 14.488], [3.756, 8.474, 9.259], [8.5, 3.417, 5.145], [6.584, 8.789, 8.065], [4.361, 2.087, 13.104], [5.074, 5.734, 13.217], [1.533, 9.385, 7.084], [3.312, 3.668, 7.378], [7.314, 9.8, 9.114], [7.651, 9.55, 14.235], [0.505, 9.265, 9.477], [5.182, 1.82, 7.82], [7.848, 7.94, 14.209], [8.438, 2.056, 12.738], [3.043, 1.558, 12.303], [1.046, 8.33, 8.263], [8.816, 9.556, 11.213], [8.364, 9.67, 22.32], [4.866, 0.605, 23.848], [4.981, 1.888, 20.008], [1.706, 9.11, 18.539], [1.286, 7.565, 19.788], [6.43, 0.412, 19.649], [6.765, 4.412, 17.955], [3.275, 7.84, 18.258], [1.038, 4.056, 18.456], [10.111, 5.537, 22.039], [1.359, 4.418, 22.324], [3.114, 0.282, 22.036], [3.112, 5.529, 22.03], [2.911, 0.395, 18.124], [10.114, 0.287, 22.028], [6.807, 9.552, 18.186], [10.259, 1.081, 19.722], [6.613, 7.005, 23.421], [1.361, 0.604, 23.849], [9.679, 2.781, 18.544], [6.479, 5.797, 19.732], [1.359, 3.046, 23.799], [2.631, 5.371, 18.109], [1.065, 8.15, 16.82], [4.858, 3.047, 23.803], [8.256, 0.994, 14.423], [3.111, 3.003, 21.842], [8.902, 8.357, 17.052], [8.122, 2.795, 17.284], [8.36, 5.857, 23.855], [4.563, 5.715, 16.068], [8.683, 7.966, 19.602], [1.243, 4.965, 20.256], [1.437, 10.282, 20.279], [10.112, 8.26, 21.842], [6.612, 8.258, 21.838], [10.005, 6.723, 16.295], [10.113, 7.007, 23.427], [4.862, 5.856, 23.844], [4.988, 7.05, 20.101], [10.114, 3.011, 21.841], [6.722, 1.809, 18.207], [3.113, 7.002, 23.417], [3.112, 8.255, 21.834], [10.114, 1.754, 23.422], [6.614, 0.286, 22.031], [6.613, 1.752, 23.426], [3.205, 1.177, 20.126], [10.187, 5.686, 18.195], [8.364, 0.604, 23.848], [1.362, 9.669, 22.32], [3.113, 1.752, 23.427], [2.772, 6.802, 16.558], [0.112, 10.429, 18.161], [8.362, 8.299, 23.794], [3.169, 6.45, 19.839], [4.862, 8.297, 23.792], [8.364, 3.046, 23.796], [4.862, 4.414, 22.324], [6.613, 5.533, 22.032], [8.363, 4.421, 22.326], [1.535, 2.334, 19.585], [8.384, 5.227, 20.31], [8.412, 0.36, 20.193], [1.365, 8.297, 23.793], [4.864, 9.668, 22.32], [4.678, 9.995, 20.255], [10.005, 6.515, 20.071], [1.365, 5.856, 23.85], [6.897, 6.966, 18.104], [6.608, 3.007, 21.845], [1.139, 5.699, 15.839], [5.413, 3.251, 18.755], [4.87, 4.593, 20.116], [9.869, 9.983, 16.43], [1.401, 5.292, 13.802], [8.331, 3.038, 15.143], [7.332, 7.291, 12.768], [6.126, 0.908, 14.869], [3.994, 8.544, 15.785], [8.576, 0.979, 16.418], [8.459, 5.347, 15.848], [3.804, 2.906, 17.731], [1.408, 2.628, 16.834], [5.881, 9.313, 15.543], [2.862, 1.8, 17.0], [6.613, 5.914, 16.532], [4.536, 8.942, 13.323], [9.889, 5.629, 11.79], [4.422, 4.851, 14.581], [7.436, 4.782, 13.323]]}, "structure_after_r2SCAN": {"cell_angstrom": [10.5, 10.5, 29.0], "elements": "O O Si O Si Si Si O O O O Si O O O O O O O Si O Si O Si O Si Si O O Si O Si O O O O O Si O O Si O Si Si O O Si O O O O Si Si O O O Si O Si O O O O O O O O Si O Si Si O Hf O O Hf O Hf O O Hf O Hf O O O O O Hf Hf O O Hf O O O O Hf O O Hf O O O O O O O Hf Hf O O O O Hf O Hf O Hf Hf O O Hf Hf Hf O O Hf O O Hf O Hf O O O O Hf O Hf O O O O Mg O Mg Mg O O O O O O O O Mg V Mg O Mg V O", "tags": "0111000110110110100101010110110110111100010001011111101100011000100111012211111112222121122112112121121111221221212222211222112122222111221121211111111111111111111", "positions_angstrom": [[1.367, 3.552, 9.176], [2.697, 7.045, 14.198], [6.936, 4.824, 9.725], [1.045, 4.813, 11.615], [2.68, 0.043, 7.381], [1.785, 3.06, 7.68], [7.221, 2.867, 6.065], [3.543, 0.322, 11.57], [10.248, 7.408, 11.247], [1.906, 1.447, 7.613], [6.115, 10.044, 11.443], [4.856, 2.075, 14.578], [5.672, 4.278, 8.768], [3.587, 1.554, 15.466], [9.335, 7.689, 14.488], [3.459, 10.0, 8.727], [1.725, 1.399, 13.241], [0.466, 3.497, 6.755], [2.461, 7.602, 8.706], [0.899, 10.515, 13.466], [6.526, 1.433, 5.664], [3.215, 8.568, 14.26], [8.234, 2.994, 7.417], [7.501, 10.3, 10.602], [9.153, 5.465, 6.687], [6.495, 6.019, 12.498], [7.777, 8.536, 18.255], [6.089, 9.77, 6.898], [7.834, 1.355, 10.379], [4.59, 9.625, 11.759], [8.081, 5.749, 9.005], [10.293, 8.954, 10.956], [9.903, 4.973, 13.65], [5.876, 3.805, 6.278], [1.954, 9.548, 14.212], [0.612, 9.863, 12.034], [6.286, 5.722, 10.923], [1.149, 3.463, 10.769], [10.291, 7.312, 8.0], [7.688, 7.738, 7.475], [4.943, 3.433, 7.588], [6.675, 7.658, 15.205], [8.811, 6.591, 7.808], [9.366, 3.856, 6.535], [3.839, 0.305, 6.233], [3.972, 8.428, 10.859], [5.399, 0.698, 6.63], [2.516, 2.693, 11.184], [10.235, 2.621, 10.93], [2.894, 4.359, 14.268], [5.35, 3.598, 14.97], [8.544, 4.653, 14.432], [8.637, 2.488, 11.179], [5.242, 8.067, 8.688], [7.934, 3.86, 10.614], [10.145, 0.285, 14.471], [3.756, 8.474, 9.259], [8.5, 3.417, 5.145], [6.584, 8.789, 8.065], [4.316, 2.202, 13.07], [5.018, 5.885, 13.17], [1.533, 9.385, 7.084], [3.312, 3.668, 7.378], [7.314, 9.8, 9.114], [7.596, 9.705, 14.102], [0.505, 9.265, 9.477], [5.182, 1.82, 7.82], [7.813, 8.094, 14.123], [8.401, 2.16, 12.734], [3.002, 1.661, 12.282], [1.046, 8.33, 8.263], [8.781, 9.556, 11.191], [8.326, 9.948, 22.32], [4.828, 0.883, 23.848], [4.924, 2.173, 19.994], [1.675, 9.325, 18.539], [1.261, 7.788, 19.793], [6.407, 0.695, 19.678], [6.728, 4.669, 17.939], [3.235, 8.053, 18.232], [0.994, 4.279, 18.443], [10.073, 5.816, 22.039], [1.321, 4.696, 22.324], [3.076, 0.56, 22.036], [3.074, 5.807, 22.03], [2.873, 0.623, 18.111], [10.076, 0.565, 22.028], [6.817, 9.808, 18.311], [10.236, 1.317, 19.708], [6.576, 7.283, 23.421], [1.324, 0.882, 23.849], [9.642, 3.006, 18.52], [6.448, 6.061, 19.718], [1.321, 3.324, 23.799], [2.598, 5.578, 18.098], [1.006, 8.349, 16.828], [4.821, 3.325, 23.802], [8.191, 1.148, 14.433], [3.073, 3.281, 21.842], [8.83, 8.579, 17.013], [8.081, 3.031, 17.267], [8.323, 6.135, 23.855], [4.496, 5.889, 16.016], [8.669, 8.173, 19.572], [1.192, 5.187, 20.246], [1.406, 10.514, 20.273], [10.074, 8.538, 21.842], [6.575, 8.536, 21.838], [9.955, 6.934, 16.285], [10.075, 7.286, 23.427], [4.825, 6.134, 23.844], [4.953, 7.318, 20.091], [10.076, 3.289, 21.841], [6.707, 2.072, 18.226], [3.076, 7.28, 23.417], [3.075, 8.533, 21.834], [10.076, 2.032, 23.422], [6.577, 0.564, 22.031], [6.576, 2.03, 23.426], [3.178, 1.414, 20.115], [10.143, 5.91, 18.177], [8.326, 0.882, 23.848], [1.325, 9.947, 22.32], [3.075, 2.03, 23.427], [2.718, 6.992, 16.548], [0.079, 10.645, 18.162], [8.324, 8.577, 23.794], [3.155, 6.67, 19.826], [4.824, 8.575, 23.792], [8.327, 3.324, 23.796], [4.824, 4.692, 22.324], [6.576, 5.811, 22.032], [8.325, 4.699, 22.326], [1.506, 2.57, 19.566], [8.342, 5.465, 20.304], [8.391, 0.633, 20.218], [1.327, 8.576, 23.793], [4.826, 9.946, 22.32], [4.641, 10.274, 20.259], [9.984, 6.73, 20.056], [1.327, 6.134, 23.85], [6.832, 7.227, 18.075], [6.57, 3.285, 21.845], [1.079, 5.904, 15.821], [5.367, 3.515, 18.727], [4.823, 4.87, 20.091], [9.826, 10.199, 16.45], [1.336, 5.476, 13.779], [8.249, 3.208, 15.122], [7.289, 7.419, 12.689], [6.052, 1.037, 14.811], [3.908, 8.67, 15.72], [8.528, 1.183, 16.418], [8.423, 5.52, 15.841], [3.812, 3.118, 17.635], [1.374, 2.859, 16.822], [5.73, 9.447, 15.156], [2.823, 2.013, 16.974], [6.56, 6.153, 16.504], [4.485, 9.102, 13.319], [9.831, 5.685, 11.76], [4.361, 5.004, 14.544], [7.382, 4.931, 13.315]]}, "run_times": ["melt and quench of 2 cells with the learned potential PET-MAD, 64 runs (163 atoms): 3,228 to 6,364 s each on 4 vCPUs (AMD EPYC, Intel Xeon).", "r²SCAN relaxation, 128 runs (163 atoms): 107 to 753 s each on 16 vCPUs (AMD EPYC, Intel Xeon).", "HSE06 single point, 4 runs (163 atoms): 547 to 902 s each on 16 vCPUs (AMD EPYC, Intel Xeon)."]}